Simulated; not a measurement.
{"formula": "K3Nb2AsSe11", "space_group": "Cc", "property": "relaxed structure and formation energy", "method": {"name": "r²SCAN+rVV10", "program": "dft", "known_error": "On compounds with a large volume per atom in our tests, it missed measured formation enthalpies by 0.06 eV per atom and volumes by 1.7% on average. Its competing phases and elements may have used any of our builds. Put on one zero, their energies agreed within 0.13 meV per atom in nine of ten, but about one magnetic run in fifty ended in another state."}, "notes": ["A learned potential took the relaxation's first steps, and DFT finished it. No distortion of lower symmetry was looked for, except any that an order of spins or orbitals brings, so the crystal may be unstable against one.", "The hull is built from a list of measured and predicted phases of these elements, in the same method. Most of those were relaxed by a learned potential and then loosely by DFT, which in a few left the potential's cell as it was.", "In our tests the cohesive energies of 22 transition metals missed by 0.4 eV per atom on average, and a compound carries its elements' errors in proportion.", "A label such as K1 counts that element's sites, in the structure's order.", "The formation energy is relative to bcc K, bcc Nb, grey As and trigonal Se.", "Our list of phases has no other structure of this formula, so none was compared.", "The gap in r²SCAN+rVV10 is typically 20 to 30% too narrow, by our tests."], "values": {"formation_energy_eV_per_atom": -0.853, "energy_above_hull_meV_per_atom": 0, "cohesive_energy_eV_per_atom": 3.74, "band_gap_eV": 1.42, "gap_is_direct": false, "least_direct_gap_eV": 1.49, "density_g_per_cm3": 4.41, "volume_Å3_per_atom": 27.61, "magnetic_order": "none", "dimensions_of_bonding": 3, "is_polar": true, "nearest_neighbours_Å": {"Nb–Se": 2.35, "Se–Se": 2.35, "As–Se": 2.39, "K–Se": 3.27}, "neighbours": {"K1": "10 Se at 3.32 to 3.88 Å [1 more Se at 4.13 Å]", "K2": "10 Se at 3.37 to 3.91 Å and 1 As at 3.89 Å [1 more Se at 4.12 Å]", "K3": "10 Se at 3.27 to 3.97 Å and 1 As at 3.44 Å [2 more Se at 4.46 to 4.54 Å]", "Nb1": "7 Se at 2.36 to 2.86 Å [distorted NbSe₇ pentagonal bipyramid]", "Nb2": "7 Se at 2.35 to 2.93 Å [distorted NbSe₇ pentagonal bipyramid]", "As": "3 Se (2 at 2.39 and 1 at 2.44 Å) and 2 K at 3.44 and 3.89 Å", "Se1 and Se4": "1 Nb at 2.35 to 2.36 Å and 4 K at 3.27 to 3.66 Å", "Se2": "1 Se at 2.38 Å, 1 Nb at 2.59 Å (Se–Se–Nb 63°) and 3 K (1 at 3.41, 1 at 3.55 and 1 at 3.90 Å)", "Se3": "1 As at 2.39 Å, 1 Nb at 2.65 Å (As–Se–Nb 104°) and 2 K at 3.37 and 3.44 Å", "Se5": "1 Se at 2.38 Å, 2 Nb at 2.62 and 2.93 Å and 4 K at 3.47 to 3.96 Å", "Se6 and Se8": "1 Se at 2.35 to 2.37 Å, 1 Nb at 2.58 to 2.63 Å (Se–Se–Nb 64°) and 2 K at 3.27 to 3.52 Å", "Se7 and Se9": "1 Se at 2.35 to 2.37 Å, 2 Nb at 2.60 to 2.86 Å and 2 K at 3.43 to 3.91 Å", "Se10": "1 As at 2.39 Å, 1 Nb at 2.64 Å (As–Se–Nb 92°) and 2 K at 3.88 and 3.97 Å", "Se11": "1 As at 2.44 Å, 1 Nb at 2.71 Å (As–Se–Nb 89°) and 3 K (1 at 3.65, 1 at 3.72 and 1 at 3.74 Å)"}, "shortest_distances_of_other_pairs_Å": {"Nb–Nb": 3.7}, "lowest_mixture_of_other_formulas": [{"formula": "K3Nb2Se11", "space_group": "P2_1/c", "share_of_atoms": 0.549, "formation_energy_eV_per_atom": -0.883, "structure_is_from": "the Materials Project"}, {"formula": "KAsSe2", "space_group": "Cc", "share_of_atoms": 0.235, "formation_energy_eV_per_atom": -0.713, "structure_is_from": "the Materials Project"}, {"formula": "NbSe3", "space_group": "P2_1/m", "share_of_atoms": 0.176, "formation_energy_eV_per_atom": -0.801, "structure_is_from": "the Materials Project"}, {"formula": "K3NbSe4", "space_group": "Pnma", "share_of_atoms": 0.039, "formation_energy_eV_per_atom": -1.315, "structure_is_from": "the Materials Project"}], "energy_above_that_mixture_meV_per_atom": -8}, "measured": ["Measured at an unlisted temperature: a = 14.944 Å, b = 12.916 Å, c = 9.945 Å and β = 100.48° (Do and Kanatzidis, Journal of Alloys and Compounds 381, 41, 2004; COD 1536467). The relaxed volume is 0.6% smaller. In the measured cell, the relaxed fractional coordinates put every atom within 0.07 Å of its measured place.", "Measured: volume 27.76 Å³/atom (diffraction)."], "structure": {"cell": {"a": 14.928, "b": 12.868, "c": 9.944, "beta": 100.68}, "sites": [["K", "4a", 0, 0.0687, 0], ["K", "4a", 0.1174, 0.4192, 0.7527], ["K", "4a", 0.2453, 0.0758, 0.6643], ["Nb", "4a", 0.1996, 0.2265, 0.2715], ["Nb", "4a", 0.3851, 0.2927, 0.0865], ["As", "4a", 0.4619, 0.1501, 0.8164], ["Se", "4a", 0.0391, 0.1704, 0.6717], ["Se", "4a", 0.0881, 0.3115, 0.0707], ["Se", "4a", 0.1184, 0.3494, 0.4265], ["Se", "4a", 0.127, 0.0751, 0.3305], ["Se", "4a", 0.2031, 0.2017, 0.0107], ["Se", "4a", 0.2995, 0.4658, 0.0251], ["Se", "4a", 0.3088, 0.4064, 0.2503], ["Se", "4a", 0.3334, 0.2465, 0.4824], ["Se", "4a", 0.3695, 0.1548, 0.293], ["Se", "4a", 0.393, 0.3168, 0.8251], ["Se", "4a", 0.3957, 0.0916, 0.0096]], "relaxed_in": "r²SCAN+rVV10", "before_relaxation": {"source": "a measured one from the Crystallography Open Database", "space_group": "Cc", "cell": {"a": 14.944, "b": 12.916, "c": 9.945, "beta": 100.48}, "sites": [["K", "4a", 0, 0.0692, 0], ["K", "4a", 0.1208, 0.4221, 0.7505], ["K", "4a", 0.2489, 0.078, 0.6702], ["Nb", "4a", 0.2021, 0.2239, 0.2709], ["Nb", "4a", 0.3884, 0.2899, 0.0876], ["As", "4a", 0.4673, 0.15, 0.8173], ["Se", "4a", 0.0402, 0.171, 0.6713], ["Se", "4a", 0.091, 0.3084, 0.0701], ["Se", "4a", 0.1225, 0.3463, 0.427], ["Se", "4a", 0.1291, 0.0753, 0.3299], ["Se", "4a", 0.2063, 0.2005, 0.0109], ["Se", "4a", 0.3021, 0.4624, 0.0239], ["Se", "4a", 0.3104, 0.4042, 0.2477], ["Se", "4a", 0.3349, 0.2446, 0.4818], ["Se", "4a", 0.3718, 0.1534, 0.2936], ["Se", "4a", 0.3966, 0.3143, 0.8261], ["Se", "4a", 0.4023, 0.0913, 0.0114]]}}, "notes_on_the_results": {"notes": ["Through its 7 Se, Nb1 shares a face with 1 Nb, and a corner with 1 As. Through its 7 Se, Nb2 shares a face with 1 Nb, and an edge with 1 As. Through its 3 Se, As shares an edge with 1 Nb, and a corner with 1 Nb. That count leaves out K.", "The relaxed crystal is itself among the listed phases, one from the Materials Project, and the Materials Project or the COD lists a sample in its space group.", "No moments survive from a start with parallel spins.", "The band gap is indirect, from a point near k = (0, 0.6, 0) to a point near k = (0.85, 0, −0.54). The least direct gap lies at a point near k = (0.76, 0.06, −0.59). Here k is in the reciprocal axes of the conventional cell."]}, "run_times": {"relaxation_and_ground_state": ["The learned potential PET-MAD, first guess at the structure, which DFT may not use (34 atoms): 11 s on 4 vCPUs (AMD EPYC).", "r²SCAN+rVV10 single point, 2 runs (34 atoms): 25 s (12 k-points, spin-polarised) and 32 s (45 k-points) on 16 vCPUs (AMD EPYC).", "r²SCAN+rVV10 relaxation (34 atoms, 12 k-points, 9 steps): 43 s on 16 vCPUs (AMD EPYC).", "r²SCAN+rVV10 single point with band energies, 3 runs (34 atoms, 12 k-points): from 48 s (bands at 45 k-points) to 1.7 min (bands at 60 k-points) on 16 vCPUs, summing to 3.5 min.", "Together these used 84 vCPU-minutes."]}}